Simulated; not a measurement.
{"formula": "Tm2O2S", "space_group": "P-3m1", "property": "dielectric response", "method": {"name": "r²SCAN perturbation theory, at 0 K", "program": "our DFT code", "known_error": "In our tests against measurements, in r²SCAN, electronic permittivities of main-group and closed-shell compounds were typically 4% too high (65 crystals), and static ones under 20 were 4% off (85, mostly measured at room temperature); in oxides with 4f in the core, three electronic ones were within 7% and four static ones under 30 were 1 to 22% off."}, "notes": ["The indices and the reflectance, at normal incidence, hold well below the gap and above the vibrations, and the polarisability is by Clausius and Mossotti's relation. A single permittivity is a mean over directions, and the single index and the reflectance follow from the mean electronic permittivity. The principal indices are listed lowest first, and the birefringence is their spread.", "Tensors have x along a and y in the plane of a and b, and a Born tensor is that of the atom at its site's listed position, with a row for each direction of the field.", "The listed frequencies are harmonic, at Γ and transverse, with each degenerate set given once. Stability away from Γ wasn't calculated.", "The remaining notes are on the crystal's structure and ground state.", "Tm is calculated as trivalent, with its 4f electrons held in the core, so their moment and levels are left out. Its PAW file is pslibrary's, regenerated with an added f projector that was set by agreement with VASP.", "Tm's empty 4f level may really lie below the conduction band, and narrow the gap.", "The gap in r²SCAN is usually too narrow, unless a real 4f level lies inside it."], "caution": "The crystal's structure or ground state is in some doubt; see the notes after the results.", "values": {"static_permittivity": 12.8, "electronic_permittivity": 4.72, "ionic_permittivity": 8.12, "refractive_index": 2.17, "principal_refractive_indices": [2.164, 2.176, 2.176], "birefringence": 0.013, "reflectance_below_the_gap": 0.137, "electronic_polarisability_Å3_per_formula_unit": 10.2, "static_permittivity_tensor": [[12.5, 0, 0], [0, 12.5, 0], [0, 0, 13.4]], "electronic_permittivity_tensor": [[4.74, 0, 0], [0, 4.74, 0], [0, 0, 4.68]], "born_charges_e": [{"site": "Tm", "mean": 3.72, "tensor": [[3.66, 0, 0], [0, 3.66, 0], [0, 0, 3.84]]}, {"site": "O", "mean": -2.62, "tensor": [[-2.58, 0, 0], [0, -2.58, 0], [0, 0, -2.7]]}, {"site": "S", "mean": -2.19, "tensor": [[-2.16, 0, 0], [0, -2.16, 0], [0, 0, -2.27]]}], "infrared_active_frequencies_cm-1": [207, 251, 390, 457], "permittivity_that_each_adds": [2.83, 2.37, 2.37, 0.55], "other_optical_frequencies_cm-1": [108, 193, 465, 495], "highest_polar_longitudinal_frequency_cm-1": 570}, "structure": {"cell": {"a": 3.714, "c": 6.49}, "sites": [["Tm", "2d", "1/3", "2/3", 0.284], ["O", "2d", "1/3", "2/3", 0.6289], ["S", "1a", 0, 0, 0]], "relaxed_in": "r²SCAN", "starting_structure": "a measured one from the Crystallography Open Database"}, "ground_state": {"method": "r²SCAN", "program": "our DFT code", "energy_above_hull_meV_per_atom": 0, "magnetic_order_without_4f_moments": "none"}, "notes_on_the_results": {"notes": ["Of the 8.12 that the ions add to the mean permittivity, 2.83 comes from the vibration at 207 cm⁻¹ (kinetic energy 90% S), 2.37 from that at 251 cm⁻¹ (73% S, 14% Tm and 13% O) and 2.37 from that at 390 cm⁻¹ (92% O). The polar vibrations' mean frequency, weighted by what each adds and taken over inverse squares, is 258 cm⁻¹.", "The lowest optical vibration's kinetic energy is 98% Tm, and the highest one's 99% O.", "The structure's symmetry forbids piezoelectricity.", "The remaining notes are on the crystal's structure and ground state.", "Learned potentials relaxed some other structures of this formula and put them higher, and DFT didn't calculate them, so one may still be lower."]}, "run_times": {"this_property": ["Our DFT code, r²SCAN DFPT Γ-point phonons, permittivity and Born charges with their ground state (5 atoms, 144 k-points, 144-point k-mesh for the field's response in a reduced basis, 400-point k-mesh for the sum of the electric susceptibility): 88 s on 4 vCPUs (Intel Xeon)."]}}